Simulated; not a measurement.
{"property": "XPS core-level shifts at a defect", "host": "α-Al₂O₃", "formula": "Al2O3", "space_group": "R-3c", "defect": "Ga on a site of Al next to Zn on a site of Al", "symbol": "Ga_Al–Zn_Al(-1)", "charge": -1, "series": ["Core-level shifts of Ga in α-Al₂O₃", "Core-level shifts of Zn in α-Al₂O₃", "Core-level shifts of the host's atoms around a guest on a site of Al next to Zn on a site of Al in α-Al₂O₃"], "method": "Every value is calculated by DFT, and not measured, in the plane-wave PAW program VASP 6.6.1. The cell has 190 sites, on a lattice from r²SCAN in our DFT code, with one mean-value k-point, a cutoff of 410 eV, a finer grid for the density than usual and the PAW files Al_GW, Ga_d_GW, O and Zn. The start is the lowest state of this charge in an earlier search of many sites, shapes and spins, in r²SCAN and HSE06. Its relaxation is in the meta-GGA r²SCAN, as a closed shell. That state's bonds, charges and core levels are used to choose at most three atoms, within 5.5 Å of the defect. On that structure, r²SCAN, the screened hybrid HSE06 and the GGA PBEsol give each one's binding energy as the difference of two total energies (ΔSCF), without and with a whole core hole. Its electron leaves the cell, the valence electrons relax, and the atoms and the other core electrons are held. The hole has no spin, and there is no spin–orbit coupling. Such an energy holds a constant of the PAW file, so only its shift is given, from a reference in the same supercell. Our own code aligns each cell with the perfect one by its far atoms' core levels, and takes out the potential of a charged defect's images, as Kumagai and Oba's point charges (Phys. Rev. B 89, 195205) in the crystal's calculated static permittivity. Bader charges are from critic2, with the smooth valence density summed in the whole density's basins, so they can differ from all-electron ones. The warm-ups start from neutral atoms' density, which in a charged cell draws a harmless warning from VASP's mixer (BRMIX).", "definitions": "A positive shift is to a higher binding energy. It's that between two peaks of one sample, with one Fermi level, in the limit of few defects. A defect that moves the Fermi level also moves all the peaks together, which isn't counted. A charged defect's own potential is counted, with no screening by free carriers or by a nearby defect of the other sign. The initial-state part is from the Kohn–Sham core level in the ground state, and the screening part is the rest, which is negative where the electrons screen the hole better than at the reference. The final state is the one that an SCF with a closed shell reached, and there are no satellites, widths or intensities. Few atoms lie beside a dilute defect, so a shift doesn't show that its peak could be seen. A small v is a vacancy.", "lab_check": "This method missed its lab check, whose mark was a mean miss of 25%. On 36 shifts of a host's atom with one or two known bonds changed, r²SCAN's mean miss was 0.63 eV, or 56% of the measured shifts' mean size (59% in HSE06 and 52% in PBEsol). Of the 34 that were measured at 0.3 eV or more, it gave 33 the right sign and 1 almost no shift, but it gave the smaller shift of Si–H in silicon the wrong sign. All are lines of O, C, Si, Ge or As, so no metal's line was checked, and none was measured at a lone defect in a bulk crystal. They are of the same bond at a surface, at an interface or in a film, where its strain, screening and charge differ. Our shift was too large in 13 of the 14 where our defect was charged (mostly O–H), and too small in 15 of the 22 where it was neutral. On 6 shifts between two forms of a guest, mostly in heavily doped or implanted samples, r²SCAN's mean miss was 2.55 eV (89%), with every sign right. Most of that miss is from two shifts in SiO₂ between forms of opposite charge, which it made about 2.5 times too large.", "known_error": "In our tests in r²SCAN, a cell about twice as large moved 35 shifts at 16 charged defects by a mean 0.02 eV (1.5% of their mean size) and at most 0.08, and 12 shifts at 6 neutral ones by a mean 0.04 eV (6%) and at most 0.15, at a deep defect in silicon. A cutoff of 600 eV with harder PAW files for the light elements moved 20 shifts by a mean 0.01 eV (0.7%). Like atoms' core levels in the perfect cells differ by up to 0.04 eV, and mostly by under 0.01, so a shift of under 0.1 eV means little. Searching 61 defects again, with three times the random moves, found a lower state at 7 of their 183 stable charges (4%).", "lines": [{"line": "Ga 2p", "atom": "Ga1", "which": "the defect's own Ga", "neighbours_in_r²SCAN": "6 O at 1.87 to 2.11 Å", "Bader_charge_in_r²SCAN_e": 1.99, "against": "the line of Ga_Al(0) in the same crystal", "shift_eV": {"r²SCAN": -0.51, "HSE06": -0.51, "PBEsol": -0.5}, "agreement_between_methods": "The three methods agree on the sign. They span 0.01 eV, or 2% of their mean size.", "parts_in_r²SCAN_eV": {"initial_state": -0.52, "screening": 0.01}, "alignment_and_images_included_in_r²SCAN_eV": -0.37, "reference_sites_in_r²SCAN": [{"neighbours": "6 O at 1.90 to 2.05 Å", "Bader_charge_e": 1.98}]}, {"line": "Zn 2p", "atom": "Zn2", "which": "the defect's own Zn", "neighbours_in_r²SCAN": "6 O at 1.94 to 2.19 Å", "Bader_charge_in_r²SCAN_e": 1.35, "against": "the line of Zn_Al(-1) in the same crystal", "shift_eV": {"r²SCAN": 0.0, "HSE06": 0.01, "PBEsol": 0.0}, "agreement_between_methods": "The three methods agree that it's within 0.1 eV of zero. They span 0.01 eV.", "parts_in_r²SCAN_eV": {"initial_state": 0.0, "screening": 0.0}, "alignment_and_images_included_in_r²SCAN_eV": 0.01, "reference_sites_in_r²SCAN": [{"neighbours": "6 O at 1.94 to 2.19 Å", "Bader_charge_e": 1.35}]}, {"line": "O 1s", "atom": "O8", "which": "the O whose bonds the defect changes most, or one of several such, which is on or near a site of its own, 1.9 Å from the nearest part of the defect", "neighbours_in_r²SCAN": "2 Al at 1.80 to 1.88 Å, 1 Zn at 1.94 Å and 1 Ga at 2.00 Å", "Bader_charge_in_r²SCAN_e": -1.52, "against": "the line of O in the perfect crystal", "shift_eV": {"r²SCAN": -0.88, "HSE06": -0.86, "PBEsol": -0.84}, "agreement_between_methods": "The three methods agree on the sign. They span 0.04 eV, or 5% of their mean size.", "parts_in_r²SCAN_eV": {"initial_state": -0.64, "screening": -0.24}, "alignment_and_images_included_in_r²SCAN_eV": -0.36, "reference_sites_in_r²SCAN": [{"neighbours": "4 Al at 1.86 to 1.97 Å", "Bader_charge_e": -1.68}]}], "structure_in_r²SCAN": {"shape": "One Ga lies on a 6-fold site of Al, with 6 O at 1.87 to 2.11 Å. One Zn lies on a 6-fold site of Al, with 6 O at 1.94 to 2.19 Å. Those two atoms are 2.82 Å apart.", "largest_force_eV_per_Å": 0.02, "nearest_and_most_shifted_atoms": {"columns": "atom, x, y and z (Å from the defect's middle), Bader charge (e), and initial-state shift (eV; Al 2p, Ga 2p, O 1s and Zn 2p) from its own site in the perfect crystal, or for one of the defect's own atoms from its reference", "rows": ["Ga1 -1.180 0.680 0.360 +1.99 -0.52", "Zn2 1.180 -0.679 -0.360 +1.35 +0.00", "O3 0.465 0.634 1.240 -1.52 -0.67", "O4 -2.179 -0.735 1.163 -1.58 -0.16", "O5 -1.969 2.239 1.157 -1.58 -0.15", "O6 1.962 -2.305 -1.062 -1.60 -0.66", "O7 2.181 0.827 -1.060 -1.60 -0.67", "O8 -0.611 -0.564 -1.097 -1.52 -0.64", "O9 -0.478 2.000 -1.059 -1.61 -0.38", "O10 -2.737 0.711 -1.057 -1.62 -0.52", "O11 0.424 -1.999 1.219 -1.64 -0.89", "O12 2.701 -0.661 1.221 -1.63 -0.92", "Al13 -1.236 0.694 -2.342 +2.52 -0.48", "Al14 1.184 -0.679 2.397 +2.52 -0.65", "Al15 3.523 0.687 0.310 +2.52 -0.46", "Al16 1.169 -3.395 0.307 +2.52 -0.45"]}, "references": {"Ga_Al(0)": "One Ga lies on a 6-fold site of Al, with 6 O at 1.90 to 2.05 Å.", "Zn_Al(-1)": "One Zn lies on a 6-fold site of Al, with 6 O at 1.94 to 2.19 Å."}, "primitive_cell_Å": ["-4.7596 0.0000 0.0000", "2.3798 -4.1219 0.0000", "-2.3798 1.3740 4.3321"], "supercell_matrix": [[-2, -3, -1], [0, 2, -1], [3, 0, -1]], "nearest_image_Å": 12.7}, "run_times": ["r²SCAN relaxation in VASP, with core levels and a triplet's single point, 3 runs (190 atoms): 518 to 609 s each on 16 vCPUs (AMD EPYC, Intel Xeon).", "r²SCAN relaxation of the perfect cell in VASP, with core levels (190 atoms): 185 s on 16 vCPUs (Intel Xeon).", "r²SCAN single point in VASP, and its Bader charges in critic2, 4 runs (190 atoms): 348 to 594 s each on 16 vCPUs (AMD EPYC).", "r²SCAN single points without a core hole and with each, in VASP, from a semilocal warm-up, 4 runs (190 atoms): 357 to 1,036 s each on 16 vCPUs (AMD EPYC).", "HSE06 single point without a core hole, in VASP, from a semilocal warm-up, 4 runs (190 atoms): 898 to 1,202 s each on 16 vCPUs (AMD EPYC).", "HSE06 single point with a core hole, in VASP, from a semilocal warm-up, 6 runs (190 atoms): 961 to 1,538 s each on 16 vCPUs (AMD EPYC, Intel Xeon).", "PBEsol single points without a core hole and with each, in VASP, from a semilocal warm-up, 4 runs (190 atoms): 305 to 413 s each on 16 vCPUs (AMD EPYC, Intel Xeon).", "PBEsol single point without a core hole, in VASP, from a semilocal warm-up (190 atoms): 137 s on 16 vCPUs (AMD EPYC)."]}